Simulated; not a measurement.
{"formula": "LaGa2Al", "space_group": "Ama2", "property": "orbital make-up of the electronic states", "method": {"name": "r²SCAN, with Löwdin's projections of the states", "program": "our DFT code", "known_error": "In our tests on 61 crystals, our DFT code and VASP agreed within 0.05 eV on a centre and 1 point on a share nine times in ten, but another choice of orbitals often changes a share by 10 to 60% of itself, and typically moves a centre by 0.1 eV, or by 0.3 for an early metal's d and 0.7 for a metal's p."}, "notes": ["Our DFT code projects the states on free atoms' orbitals, made orthogonal by Löwdin's method, and our own script averages over energy, so counts and shares are approximate.", "A shell's centre is the mean energy of the middle 80% of its filled states, over all its element's atoms, and its marks are the means around their 10% and 90% points. Its count includes its share of the bonds, so a formally empty shell has one too.", "Energies are from the Fermi level, and states are counted down to −12 eV, or −17 for La 5d, Ga 4s, Ga 4p and Al 3p. A shell may have gaps between its marks, so its centre is a mean and needn't be a level. Weight in a distant band can pull a mark far out, and the centre too.", "Densities of states are of both spins, and are converged to about 5%, except beside narrow peaks and in dips. Those at the Fermi level are averaged over about 0.1 eV, so beside a steep edge they take in its tail.", "The rest of the states lies in shells that aren't named, such as most elements' outer s, or in no orbital, as between the atoms. Most metals' empty p shells aren't projected on, so their neighbours' counts and shares take in part of that weight.", "The d shell of La is wide enough to take in part of the neighbours' states, so its weight in the filled states and at the Fermi level can be too high.", "The f shell of La is empty in the free atom, so its count is mixed in from other states, and its weight in the filled states and at the Fermi level depends much on the projection."], "values": {"filled_shells": {"La 5d": {"electrons_per_atom": 2.3, "centre_eV": -2.02, "lower_mark_eV": -5.6, "upper_mark_eV": -0.5}, "La 4f": {"electrons_per_atom": 0.1, "centre_eV": -1.36, "lower_mark_eV": -4.2, "upper_mark_eV": -0.2}, "Ga 4s": {"electrons_per_atom": 1.1, "centre_eV": -5.85, "lower_mark_eV": -9.7, "upper_mark_eV": -2.2}, "Ga 4p": {"electrons_per_atom": 2.0, "centre_eV": -2.98, "lower_mark_eV": -8.0, "upper_mark_eV": -0.7}, "Al 3p": {"electrons_per_atom": 2.0, "centre_eV": -3.05, "lower_mark_eV": -8.2, "upper_mark_eV": -0.7}}, "states_at_the_fermi_level_per_eV_per_atom": 0.31, "mean_states_per_eV_per_atom_in_ranges_from_the_fermi_level": {"−1.5 to 0 eV": 0.57, "−0.3 to 0 eV": 0.32, "0 to 0.3 eV": 0.28, "0 to 1.5 eV": 0.4}, "shares_at_the_fermi_level_percent": {"La 5d": 36, "Ga 4p": 33, "Al 3p": 18, "La 4f": 6, "Ga 4s": 3, "the rest": 4}, "states_at_the_fermi_level_per_eV_per_atom_of_its_element": {"La 5d": 0.45, "La 4f": 0.073, "Ga 4s": 0.021, "Ga 4p": 0.21, "Al 3p": 0.22}}, "structure": {"cell": {"a": 4.523, "b": 11.584, "c": 6.679}, "sites": [["La", "4b", 0.25, 0.1668, 0], ["Ga", "4b", 0.25, 0.1395, 0.4995], ["Ga", "4b", 0.25, 0.4327, 0.208], ["Al", "4b", 0.25, 0.4336, 0.8019]], "relaxed_in": "r²SCAN", "starting_structure": "a calculated one from the Open Quantum Materials Database"}, "ground_state": {"method": "r²SCAN", "program": "our DFT code", "energy_above_hull_meV_per_atom": 68, "magnetic_order": "none"}, "notes_on_the_results": {"notes": ["Within 1.5 eV of the Fermi level the density of states, per eV and atom and averaged over about 0.1 eV, is highest (0.81) at −0.90 eV. It stays above half of that from −2.23 to −0.43 eV, which reaches beyond those 1.5 eV. Within 1.5 eV of the Fermi level it is lowest (0.23) at +0.45 eV.", "The remaining notes are on the crystal's structure and ground state.", "The crystal lies 68 meV per atom above another structure of this formula, one built by analogy with a form of LaZn₂Al, in space group C2/m."]}, "run_times": {"this_property": ["Our DFT code, r²SCAN single point with density of states (8 atoms, 288 k-points, 2,160-point k-mesh for the density of states): 68 s on 16 vCPUs (Intel Xeon)."]}}